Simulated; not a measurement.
{"formula": "AuGaGe", "space_group": "P6_3mc", "property": "electric field gradients and quadrupole couplings", "method": {"name": "r²SCAN", "program": "dft", "known_error": "These runs use's own PAW data, which differ from the ground state's."}, "notes": ["The gradients are for atoms at rest. Vzz is the tensor's principal value of largest size. A coupling is the size of eQVzz/h, for the isotope's tabulated quadrupole moment Q (Stone, IAEA, INDC(NDS)-0833, 2021).", "Spin–orbit coupling is left out, which can move the gradients at and beside Au. In our tests it moved some heavy elements' by next to nothing, and Bi's in Bi₂Se₃ by over half."], "caution": "Some of these results are doubtful; see the notes after them.", "structure": {"cell": {"a": 4.406, "c": 7.471}, "sites": [["Au", "2a", 0, 0, 0], ["Ga", "2b", "1/3", "2/3", 0.0893], ["Ge", "2b", "1/3", "2/3", 0.4214]], "relaxed_in": "r²SCAN", "starting_structure": "a calculated one from the Alexandria database"}, "values": {"sites": {"Au": {"Vzz_1e21_V_per_m2": 39.9, "asymmetry": 0.0, "Vzz_axis": "along c", "isotope": "197Au", "quadrupole_coupling_size_MHz": 528, "highest_NQR_line_MHz": 264}, "Ga": {"Vzz_1e21_V_per_m2": -0.57, "asymmetry": 0.0, "isotope": "69Ga", "quadrupole_coupling_size_MHz": 2.36, "highest_NQR_line_MHz": 1.18}, "Ge": {"Vzz_1e21_V_per_m2": -2.21, "asymmetry": 0.0, "isotope": "73Ge", "quadrupole_coupling_size_MHz": 10.5, "highest_NQR_line_MHz": 1.75}}}, "ground_state": {"method": "r²SCAN", "program": "dft", "energy_above_hull_meV_per_atom": 93, "magnetic_order": "none"}, "notes_on_the_results": {"notes": ["By Löwdin's projections in the DFT code, Au's d orbitals hold 9.58 electrons, and dxy + dx²−y² − (dxz + dyz)/2 − dz² is −0.18, with z along the axis of Vzz. These counts move charge from anions to cations, so they compare only between sites with like neighbours, and to about 0.03 electron. A positive imbalance makes Vzz more positive, but uneven p orbitals, which aren't counted, often outweigh it.", "The gradient at Au is less sure than the known error says. Those of linear gold(I) were 11 to 38% too small, and those of square-planar gold(III) up to 1.9 mm/s off, most of all where the measured one is near zero.", "At Ga and Ge, a coarser mesh of k-points may change the gradient by up to a quarter, or by 0.04 × 10²¹ V/m² where it is small."]}, "run_times": {"this_property": ["r²SCAN single point with electric field gradients (6 atoms, 3,971 k-points): 28 s on 4 vCPUs (Intel Xeon).", "r²SCAN single point with electric field gradients on a coarser k-mesh as a check (6 atoms, 2,025 k-points): 20 s on 4 vCPUs (Intel Xeon).", "r²SCAN single point (6 atoms, 847 k-points): 11 s on 4 vCPUs (AMD EPYC).", "Together these used 3.9 vCPU-minutes."]}}